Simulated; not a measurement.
{"formula": "CsSnS3", "space_group": "P-1", "property": "relaxed structure and formation energy", "method": {"name": "r²SCAN+rVV10", "program": "dft", "known_error": "On compounds with a large volume per atom in our tests, it missed measured formation enthalpies by 0.06 eV per atom and volumes by 1.7% on average. Its competing phases and elements may have used any of our builds. Put on one zero, their energies agreed within 0.13 meV per atom in nine of ten, but about one magnetic run in fifty ended in another state."}, "notes": ["A learned potential took the relaxation's first steps, and DFT finished it. No distortion of lower symmetry was looked for, except any that an order of spins or orbitals brings, so the crystal may be unstable against one.", "The values with spin–orbit coupling rest on a further run, with no atom moved. All the others leave it out.", "The hull is built from a list of measured and predicted phases of these elements, in the same method. Most of those were relaxed by a learned potential and then loosely by DFT, which in a few left the potential's cell as it was.", "A label such as S1 counts that element's sites, in the structure's order.", "The formation energy is relative to bcc Cs, grey Sn and orthorhombic S₈.", "Our list of phases has no other structure of this formula, so none was compared.", "The gap in r²SCAN+rVV10 is typically 20 to 30% too narrow, by our tests."], "values": {"formation_energy_eV_per_atom": -0.876, "energy_above_hull_meV_per_atom": 0, "cohesive_energy_eV_per_atom": 3.57, "band_gap_eV": 2.01, "gap_is_direct": false, "least_direct_gap_eV": 2.15, "density_g_per_cm3": 3.83, "volume_Å3_per_atom": 30.16, "magnetic_order": "none", "formation_energy_with_spin_orbit_eV_per_atom": -0.873, "band_gap_with_spin_orbit_eV": 2.01, "least_direct_gap_with_spin_orbit_eV": 2.15, "dimensions_of_bonding": 3, "is_polar": false, "nearest_neighbours_Å": {"S–S": 2.1, "Sn–S": 2.42, "Cs–S": 3.49}, "neighbours": {"Cs": "9 S at 3.49 to 4.15 Å [2 more S at 4.50 to 4.53 Å]", "Sn": "5 S at 2.42 to 2.59 Å [SnS₅ trigonal bipyramid]", "S1": "1 S at 2.10 Å, 1 Sn at 2.50 Å (S–S–Sn 104°) and 3 Cs (1 at 3.55, 1 at 3.63 and 1 at 3.74 Å)", "S2": "2 Sn at 2.43 and 2.56 Å (93° apart) and 3 Cs (1 at 3.49, 1 at 3.51 and 1 at 3.91 Å)", "S3": "2 Sn at 2.42 and 2.59 Å (89° apart) and 3 Cs (1 at 3.55, 1 at 3.64 and 1 at 4.15 Å)"}, "shortest_distances_of_other_pairs_Å": {"Sn–Sn": 3.51}, "lowest_mixture_of_other_formulas": [{"formula": "CsSnS4", "space_group": "P2_1/c", "share_of_atoms": 0.4, "formation_energy_eV_per_atom": -0.735, "structure_is_by_analogy": true}, {"formula": "Cs2SnS3", "space_group": "C2/m", "share_of_atoms": 0.4, "formation_energy_eV_per_atom": -1.16, "structure_is_by_analogy": true}, {"formula": "SnS2", "space_group": "P-3m1", "share_of_atoms": 0.2, "formation_energy_eV_per_atom": -0.521, "structure_is_from": "the Materials Project"}], "energy_above_that_mixture_meV_per_atom": -13}, "measured": ["Measured: band gap 2.44 eV (triclinic).", "Measured: density 3.78 g/cm³ (triclinic, single crystal, calculated from X-ray cell).", "Measured: density 3.78 g/cm³ (triclinic, single crystal, X-ray density)."], "structure": {"cell": {"a": 6.794, "b": 7.002, "c": 7.706, "alpha": 94.4, "beta": 115.46, "gamma": 109.41}, "sites": [["Cs", "2i", 0.2342, 0.1845, 0.3703], ["Sn", "2i", 0.2242, 0.5166, 0.9259], ["S", "2i", 0.1695, 0.6109, 0.6066], ["S", "2i", 0.2217, 0.6971, 0.2066], ["S", "2i", 0.3386, 0.2235, 0.9463]], "relaxed_in": "r²SCAN+rVV10", "before_relaxation": {"source": "a calculated one from the Materials Project", "space_group": "P-1", "cell": {"a": 6.807, "b": 7.512, "c": 7.708, "alpha": 99.14, "beta": 114.41, "gamma": 107.95}, "sites": [["Cs", "2i", 0.2302, 0.1849, 0.3589], ["Sn", "2i", 0.2227, 0.513, 0.9262], ["S", "2i", 0.1701, 0.6001, 0.6143], ["S", "2i", 0.2183, 0.6984, 0.2126], ["S", "2i", 0.34, 0.2403, 0.9366]]}}, "notes_on_the_results": {"notes": ["Through its 5 S, Sn shares edges with 2 Sn. That count leaves out Cs.", "No moments survive from a start with parallel spins.", "The band gap is indirect, from the zone-boundary point k = (0.5, −0.5, 0) to the zone-boundary point k = (0, 0.5, 0). The least direct gap lies at the zone-boundary point k = (0, 0.5, 0). Here k is in the reciprocal axes of the conventional cell."]}, "run_times": {"relaxation_and_ground_state": ["r²SCAN+rVV10 single point, 2 runs (10 atoms): 9 s (150 k-points) and 10 s (36 k-points, spin-polarised) on 16 vCPUs (AMD EPYC).", "r²SCAN+rVV10 single point (10 atoms, 3×3×3 k-mesh): 9 s on 4 vCPUs (AMD EPYC).", "r²SCAN+rVV10 relaxation, 2 runs (10 atoms, 36 k-points): 8 s (2 steps) and 13 s (9 steps) on 16 vCPUs (AMD EPYC).", "r²SCAN+rVV10 single point with band energies, 2 runs (10 atoms, 36 k-points): 6 s (bands at 30 k-points) and 9 s (bands at 125 k-points) on 16 vCPUs (AMD EPYC).", "r²SCAN+rVV10 single point with band energies (10 atoms, 36 k-points, bands at 15 k-points): 11 s on 4 vCPUs (AMD EPYC).", "r²SCAN+rVV10+SOC single point with band energies (10 atoms, 3×3×3 k-mesh, bands at 12 k-points): 9 s on 16 vCPUs (AMD EPYC).", "Together these used 18 vCPU-minutes."]}}